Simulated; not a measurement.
{"formula": "Sr2Ta2O7", "space_group": "Cmc2_1", "property": "second-order optical susceptibility", "method": {"name": "r²SCAN perturbation theory to third order, for the electrons at low frequency with the ions held", "program": "The DFT code, with our own scripts for the figures over directions", "known_error": "In our tests on 17 crystals with gaps over 1.5 eV in r²SCAN, a main entry was typically 15% from the one measured with infrared light and at worst 3 times it, in NaNO₂, and small entries were far rougher."}, "notes": ["The response has local fields but no excitons, and keeps r²SCAN's own gap, which is about 3.5 eV on its k-mesh, though a mesh can miss the band edges.", "d is half of χ⁽²⁾, in Voigt's notation with x, y and z along a, b and c. Symmetry, and Kleinman's at low frequency, gives the entries that aren't listed, and all change sign in the inverted crystal.", "A powder's d is Kurtz and Perry's root mean square over orientations, which ignores phase matching. The largest d is a size, without its sign.", "The values leave out spin–orbit coupling.", "The remaining notes are on the crystal's structure and ground state.", "In a wide-gap oxide of Ti, V, Nb, Ta, Mo or W, the gap in r²SCAN is typically 0 to 15% below the measured edge of absorption, by our tests."], "caution": "Some of these results are doubtful; see the notes after them.", "values": {"powder_d_pm_per_V": 0.61, "largest_d_with_pump_and_harmonic_polarised_alike_pm_per_V": 0.96, "light_polarised_for_that_d": "along c", "d_pm_per_V": {"d33": 0.96, "d31": 0.45, "d32": 0.24}, "refractive_indices_for_light_polarised": {"along a": 2.06, "along b": 1.978, "along c": 2.053}, "miller_ratio_pm_per_V": 0.02}, "structure": {"cell": {"a": 3.959, "b": 27.291, "c": 5.7}, "sites": [["Sr", "4a", 0, 0.0533, 0], ["Sr", "4a", 0, 0.2133, 0.4835], ["Ta", "4a", 0, 0.3402, 0.4918], ["Ta", "4a", 0, 0.4449, 0.9975], ["O", "4a", 0, 0.0471, 0.501], ["O", "4a", 0, 0.1494, 0.9979], ["O", "4a", 0, 0.292, 0.7231], ["O", "4a", 0, 0.2954, 0.2468], ["O", "4a", 0, 0.3985, 0.7515], ["O", "4a", 0, 0.403, 0.267], ["O", "4a", 0, 0.4978, 0.7411]], "relaxed_in": "r²SCAN", "starting_structure": "a calculated one from the Materials Project"}, "ground_state": {"method": "r²SCAN", "program": "dft", "energy_above_hull_meV_per_atom": 0, "magnetic_order": "none"}, "notes_on_the_results": {"notes": ["Miller's ratio is the powder's d over the cube of the mean linear susceptibility. The run bounds its own numerical error at 0.01 pm/V in an entry of d.", "A polar vibration, at 23 cm⁻¹, is too near zero to tell whether the crystal would distort."]}, "run_times": {"this_property": ["r²SCAN DFPT Raman tensors and χ⁽²⁾ with their ground state (22 atoms, 15 k-points, 120-point k-mesh for the field's response in a reduced basis): 25 min on 16 vCPUs (Intel Xeon)."]}}